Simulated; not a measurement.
{"formula": "MgPdCu", "space_group": "Cm", "property": "Bader charges", "method": {"name": "r²SCAN, with Bader's analysis of the density", "program": "our DFT code", "known_error": "In our tests on over 100 crystals, our DFT code's and VASP's mean charges of an element differed by 0.01 e in the median, and by about 0.3 e at most, in perchlorates, where our DFT code's match a calculation with all the electrons."}, "notes": ["Sites are numbered by element in the order of the structure's list, and are given only where an element's atoms differ by 0.05 e or more.", "A Bader charge is not an oxidation state: in a salt it's usually smaller, and in an alloy it also counts how the atoms share the space.", "Our own script averages the atoms' charges, and gives any maximum of the density on a bond between two like atoms of a non-metal or metalloid to those atoms.", "Electrons between the atoms, as in an electride, count as an atom's unless the density has a maximum there."], "values": {"mean_charges_e": {"Mg": 1.58, "Pd": -1.21, "Cu": -0.37}, "charges_of_unlike_sites_e": {"Pd1": -1.12, "Pd2": -1.29, "Cu1": -0.26, "Cu2": -0.48}, "mean_basin_volumes_Å3": {"Mg": 5.4, "Pd": 22.4, "Cu": 15.3}}, "structure": {"cell": {"a": 8.32, "b": 3.975, "c": 5.398, "beta": 105.09}, "sites": [["Mg", "2a", 0, 0, 0], ["Mg", "2a", 0.306, 0, 0.6361], ["Pd", "2a", 0.3335, 0, 0.1591], ["Pd", "2a", 0.6447, 0, 0.8028], ["Cu", "2a", 0.6598, 0, 0.3159], ["Cu", "2a", 0.98, 0, 0.4769]], "relaxed_in": "r²SCAN", "starting_structure": "a calculated one from the Open Quantum Materials Database"}, "ground_state": {"method": "r²SCAN", "program": "our DFT code", "energy_above_hull_meV_per_atom": 82, "magnetic_order": "none"}, "run_times": {"this_property": ["Our DFT code, r²SCAN single point with Bader charges (6 atoms, 972 k-points): 62 s on 4 vCPUs (AMD EPYC)."]}}